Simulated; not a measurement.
{"formula": "Al4Sb3As", "space_group": "P-43m", "property": "Pockels effect", "method": {"name": "r²SCAN perturbation theory for χ⁽²⁾, the Raman tensors and the Born charges, and r²SCAN+rVV10 finite displacements for the vibrations at Γ, in a clamped cell at 0 K and at low optical frequency", "program": "The DFT code, with our own scripts for combining those by Veithen, Gonze and Ghosez's formula", "known_error": "In our tests on three crystals whose gaps in r²SCAN are under 1.5 eV, CdSe's r was 0.9 times the measured one, GaAs's 1.4 times, and CuCl's had the wrong sign."}, "notes": ["r is in Voigt's notation, with x, y and z along a, b and c. Symmetry gives the entries that aren't listed, and all change sign in the inverted crystal.", "Each largest value is over all polarisations of the light and directions of the field. The field's sense, which isn't given, is the one that makes r positive, and its parts' signs follow that.", "A field E changes the refractive index n by −n³rE/2.", "A direction in square brackets is a lattice vector's.", "The values leave out spin–orbit coupling.", "The remaining notes are on the crystal's structure and ground state.", "Without spin–orbit coupling, a narrow gap in r²SCAN+rVV10 of a compound of Sb, Te, Hg or Tl can be too wide as well as too narrow.", "With spin–orbit coupling a gap in r²SCAN+rVV10 is usually too narrow, so it needn't be nearer the real one than the gap without."], "values": {"largest_r_pm_per_V": 1.7, "largest_n3r_pm_per_V": 52.2, "largest_n3r_over_the_permittivity_along_the_field_pm_per_V": 4.62, "of_the_largest_r": {"light_polarised": "along [111]", "field": "along [111]", "electrons_part_pm_per_V": 2.48, "ions_part_pm_per_V": -0.77, "clamped_permittivity_along_the_field": 11.3, "vibrations_that_give_most": [{"frequency_cm-1": 326, "part_pm_per_V": -0.78, "kinetic_energy": "79% on Al and 13% on Sb"}]}, "r_pm_per_V": {"r41": 1.47}, "electrons_parts_pm_per_V": {"r41": 2.15}, "ions_parts_pm_per_V": {"r41": -0.67}, "refractive_index": 3.129}, "structure": {"cell": {"a": 6.035}, "sites": [["Al", "4e", 0.2402, 0.2402, 0.2402], ["Sb", "3c", 0, 0.5, 0.5], ["As", "1a", 0, 0, 0]], "relaxed_in": "r²SCAN+rVV10", "starting_structure": "an ordered model of a disordered alloy, made by putting other elements into a structure from the Materials Project or the Crystallography Open Database and relaxing it with the learned potential PET-OMat"}, "ground_state": {"method": "r²SCAN+rVV10", "program": "dft", "energy_above_hull_meV_per_atom": 25, "magnetic_order": "none"}, "notes_on_the_results": {"notes": ["The electrons' response keeps r²SCAN's own gap, which is about 1.2 eV on its k-mesh, though a mesh can miss the band edges. The cell is clamped, as above its acoustic resonances, so the part that a piezoelectric strain adds is left out.", "The product n³r is largest for about the same light and field as r.", "The ratio of n³r to the clamped permittivity along the field is largest for about the same light and field as r."]}, "run_times": {"this_property": ["r²SCAN DFPT Raman tensors and χ⁽²⁾ with their ground state (8 atoms, 4×4×4 k-mesh, 7×7×7 k-mesh for the density and further k-points of its own for the field's response): 71 s on 16 vCPUs (AMD EPYC).", "r²SCAN+rVV10 finite-difference Γ-point phonons with their ground state (8 atoms, 5×5×5 k-mesh): 23 s on 16 vCPUs (AMD EPYC).", "r²SCAN DFPT permittivity and Born charges with their ground state (8 atoms, 5×5×5 k-mesh, 5×5×5 k-mesh for the density and further k-points of its own for the field's response): 13 s on 16 vCPUs (AMD EPYC).", "Together these used 29 vCPU-minutes."]}}